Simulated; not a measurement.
{"film": "amorphous In–Ga oxide (In:Ga = 1:5)", "defect": "one H in an oxygen vacancy", "method": "Plane-wave PAW DFT in VASP 6.6.1, with the potentials In_d, Ga_d_GW, Zn, O and H, at 450 eV, in a periodic amorphous cell of about 72 metal atoms, made self-consistent at the one k-point (¼, ¼, ¼). Each run begins with a rough one in PBEsol, which in a charged cell gives a BRMIX warning, as it starts from neutral atoms. Every run is a single point at a structure that r²SCAN relaxed in our DFT code, in a cell that a learned potential had quenched. A defect's structure is a minimum from a search about one site. It needn't be the lowest there, nor its charge the stable one. The cell has one defect for about 100 O, and a uniform background cancels any charge. Its O are matched to the perfect film's by the least movement, which also names any vacant site, and a distance from the defect is from the nearest of that site and its H. r²SCAN and LAK are meta-GGAs, and HSE06 is a screened hybrid. A shift is a core electron's binding energy, as XPS sees it, less its element's mean in the perfect cell. An initial-state shift has no hole, and is that of the depth of r²SCAN's 1s level, for the metals too. A shift with the hole comes from the cost in total energy of taking an electron from one atom's O 1s, In 3d, Ga 2p or Zn 2p shell and out of the cell, while the valence electrons relax, without spin, and the atoms and the other core electrons are held. That cost less the 1s level's depth is set against its mean over eight O, or two atoms of that metal, drawn at random from the perfect cell, and the difference is added to the initial-state shift. A defect's cell is aligned with the perfect one on the levels of the half of the atoms that lie furthest from the defect. The atoms described are any hydroxyl's O, the nearest metal to any H on metal and, where electrons are trapped, the nearby metal or pair of metals whose spheres gain most s electrons in r²SCAN. Beside an H, those must also match the metals that hold the electrons in our DFT code. If that leaves no O or no metal, the most changed one is added, which is that within 4 Å whose 1s level the defect moves most, up or down. In, Ga and Zn count as bonded to O within 2.65, 2.35 and 2.5 Å, and to H within 2.45, 2.2 and 2.25, and H to O within 1.3.", "film's_making": "The film is modelled by 8 cubic, periodic and stoichiometric cells of 180 atoms, with no surface and no hydrogen of their own. A learned potential cooled each from a melt, at 10 K/ps from 1,900 to 700 K, at no pressure. r²SCAN relaxed the cells to zero pressure, though a cube keeps a shear stress of about 1 GPa, and aged them: it put a vacancy (neutral, and +2) or a proton at each O, or a hydride beside each metal atom, relaxed, undid that and relaxed again, and kept any form that was over 0.04 eV lower with no O–O or metal–metal bond. A wider search can still find lower ones. A sputtered or ALD film isn't made so, and its structure may differ.", "known_errors": "An initial-state shift can have the wrong sign beside a defect: in our first 450 or so defects, r²SCAN's hole added 0.4 to 1.0 eV at a hydroxyl, and took 0.3 to 1.0 eV from a metal with trapped electrons, 0.2 ± 0.1 from a hydride's metal and 0.1 ± 0.2 from an O beside a vacancy. Beside a charged defect that was alone, with no free carriers, the shifts would be roughly 0.2 eV higher for each positive charge and lower for each negative one, which can be 100% of them, and that isn't added. The few drawn atoms leave the zero of the shifts with a hole unsure by about 0.04 eV, or 8% of a shift of 0.5 eV. In five defects' cells, a cutoff of 600 eV or four k-points moved r²SCAN's shifts by at most 0.01 eV, or 2% of their mean size. Between gases, such shifts were within about 5% of those of PySCF with all electrons, though each metal had only two or three gases. No larger cell was tried, and no second code has repeated a film.", "lab_check": "Against hydroxyls' measured O 1s shifts in eight crystalline hydroxides and oxyhydroxides, r²SCAN's were 14% (0.16 eV) off on average, mostly too small, which passes our bar of 25%. LAK's and HSE06's were 12% off. In amorphous InGaZnO₄, ZnGa₂O₄ and ZnAl₂O₄, seven separations of O 1s from a metal's line, less the same in that metal's own oxide, were 92% (0.23 eV) off in r²SCAN, which misses that bar, though the sources themselves scatter by 0.1 to 0.3 eV. The shifts of metal–metal bonds in GaSe and InSe had the right sign and were 33% too small, but are too few for a test. No shift at a vacancy or a hydride was checked.", "series": "XPS shifts: single H atoms in oxygen vacancies in amorphous In–Ga oxide (In:Ga = 1:5)", "cell": {"name": "cell 4, site 73", "atoms_with_no_defect": "In12 Ga60 O108", "side_Å": 13.06, "film's_density_g/cm³": 5.5}, "charge": "−1", "hydrogen_is": "H on metal", "metals_about_the_vacant_site_in_the_perfect_film": "Ga3", "atoms_within_4_Å_of_the_defect_or_described_below,_by_their_numbers_in_this_cell,_xyz_in_Å": "the vacant site: -2.89 0.46 0.56; H 179: 0.00 0.00 0.00; Ga 30: -2.38 1.71 0.22; Ga 42: 0.50 1.04 1.08; Ga 69: -2.91 -0.39 -0.92; O 148: -2.90 -1.52 0.89; In 4: 0.71 -1.80 -0.97; Ga 61: -3.13 -0.60 2.46; O 79: -1.32 -1.30 -1.60; O 107: -1.08 1.79 1.71; O 143: 0.03 -2.36 1.05; O 169: 2.51 -0.81 -0.50; O 155: 1.50 2.23 0.09; O 91: -3.71 3.03 0.68; O 177: -3.41 1.16 3.13; O 106: 1.42 0.18 2.42; O 75: -1.27 2.29 -1.16; Ga 67: 2.84 1.07 -0.65; O 146: -3.01 0.64 -2.62; Ga 27: 0.53 2.73 -1.56; O 92: 1.71 1.43 -2.30; O 117: -4.02 -1.87 -1.51; In 3: 0.42 -1.60 2.97; O 97: -1.57 -0.95 3.39; Ga 21: -1.75 1.95 3.47; Ga 17: -1.68 -2.96 1.03; Ga 65: -5.41 3.04 -0.10; O 113: -5.74 0.32 -1.81; Ga 12: -1.21 -0.92 -3.39; O 176: -4.42 -1.63 3.27; O 94: 0.73 -1.25 -3.50; O 84: 6.52 1.73 0.54", "about_this_form": ["Its H is bonded as at charge +1, and metals nearby trap the two further electrons. Except in Ga-rich films with no In, such forms nearly always lie over their site's form at +1 in HSE06, even with the Fermi level at the conduction edge.", "The film doesn't go back once this defect is undone, so its changes include a lasting rearrangement."], "atoms": [{"line": "O 1s of atom 177", "is": "the most changed O within 4 Å", "neighbours_(and_how_many_O_each_metal_has)": "Ga at 1.86 Å (4 O), Ga at 1.91 Å (4 O), Ga at 1.94 Å (4 O)", "from_the_defect_Å": 2.72, "in_the_perfect_film": "Ga at 1.89 Å (4 O), Ga at 1.92 Å (5 O), Ga at 2.03 Å (5 O)", "moved_from_there_Å": 0.09, "initial-state_shift_in_r²SCAN_eV": 1.01, "of_which_the_change_from_the_perfect_film_eV": 1.04, "shift_with_the_hole_eV": {"r²SCAN": 0.96, "LAK": 0.98, "HSE06": 0.99}}, {"line": "Ga 2p of atom 42", "is": "the nearest metal to an H on metal", "neighbours": "O at 1.84, 1.85 and 1.87 Å; H at 1.58 Å; nearest metal Ga at 2.90 Å", "from_the_defect_Å": 1.58, "in_the_perfect_film": "O at 1.81, 1.81, 1.84 and 1.89 Å; nearest metal Ga at 3.03 Å", "moved_from_there_Å": 1.12, "initial-state_shift_in_r²SCAN_eV": 0.09, "of_which_the_change_from_the_perfect_film_eV": -0.21, "shift_with_the_hole_eV": {"r²SCAN": -0.12, "LAK": -0.11, "HSE06": -0.15}}, {"line": "Ga 2p of atom 30", "is": "a metal with a share of the trapped electrons", "neighbours": "O at 1.86, 1.93 and 1.98 Å; nearest metal Ga at 2.44 Å", "from_the_defect_Å": 1.39, "in_the_perfect_film": "O at 1.82, 1.85, 1.88 and 1.89 Å; nearest metal Ga at 3.14 Å", "moved_from_there_Å": 0.58, "s_electrons_gained_in_r²SCAN": 0.14, "initial-state_shift_in_r²SCAN_eV": 0.09, "of_which_the_change_from_the_perfect_film_eV": -0.23, "shift_with_the_hole_eV": {"r²SCAN": -0.38, "LAK": -0.37, "HSE06": -0.42}}, {"line": "Ga 2p of atom 69", "is": "a metal with a share of the trapped electrons", "neighbours": "O at 1.94, 1.95, 1.99 and 2.14 Å; nearest metal Ga at 2.44 Å", "from_the_defect_Å": 1.71, "in_the_perfect_film": "O at 1.85, 1.85, 1.89 and 1.89 Å; nearest metal Ga at 2.97 Å", "moved_from_there_Å": 0.15, "s_electrons_gained_in_r²SCAN": 0.07, "initial-state_shift_in_r²SCAN_eV": -0.06, "of_which_the_change_from_the_perfect_film_eV": -0.09, "shift_with_the_hole_eV": {"r²SCAN": -0.53, "LAK": -0.53, "HSE06": -0.59}}], "other_atoms_within_4_Å": {"columns": "the atom (and its neighbours), its distance from the defect in Å, its initial-state shift in r²SCAN, and the change in that from the perfect film, in eV", "rows": ["O 148 (Ga3, was InGa2) 2.00 0.04 0.70", "In 4 (5 O and 1 H, was 5 O) 2.17 0.34 -0.07", "Ga 61 (4 O, was 5 O) 2.19 0.44 0.63", "O 79 (InGa2) 2.44 0.01 -0.01", "O 107 (Ga3) 2.52 0.60 -0.08", "O 143 (In2Ga) 2.59 -0.13 -0.13", "O 169 (InGa2) 2.69 0.18 -0.12", "O 155 (Ga3) 2.69 -0.02 -0.10", "O 91 (Ga3) 2.70 0.60 -0.06", "O 106 (InGa2) 2.81 0.26 -0.17", "O 75 (Ga3) 2.86 -0.44 -0.17", "Ga 67 (5 O) 3.10 -0.06 0.07", "O 146 (InGa2) 3.18 -0.88 -0.26", "Ga 27 (5 O) 3.19 -0.53 -0.04", "O 92 (Ga3) 3.20 -0.04 -0.05", "O 117 (Ga3) 3.31 0.21 -0.07", "In 3 (5 O) 3.40 0.03 0.07", "O 97 (InGa2) 3.42 0.33 0.38", "Ga 21 (4 O, was 5 O) 3.46 0.75 0.48", "Ga 17 (4 O) 3.56 -0.23 0.00", "Ga 65 (4 O) 3.67 0.18 -0.12", "O 113 (InGa2) 3.72 -0.39 -0.02", "Ga 12 (4 O, was 5 O) 3.72 -0.10 -0.07", "O 176 (InGa2) 3.75 0.45 0.49", "O 94 (In2Ga2) 3.79 0.16 -0.16", "O 84 (Ga3) 3.86 0.53 -0.06"]}, "initial-state_shifts_in_r²SCAN_of_the_cell's_107_O": {"mean_change_from_the_perfect_film_of_the_18_within_4_Å_eV": 0.06, "greatest_eV": {"here": 1.01, "at_the_same_sites_in_the_perfect_film": 1.01}, "number_over_+0.8_eV": {"here": 2, "at_the_same_sites_in_the_perfect_film": 3}}, "rough_addition_to_the_shifts_beside_the_defect_if_it_were_alone,_with_no_background_or_free_carriers,_as_a_point_charge_in_the_film's_calculated_static_permittivity_eV": -0.22, "mean_seconds_for_one_hole_on_16_vCPUs,_with_the_last_two_starting_from_r²SCAN's_orbitals": {"the start in PBEsol": 267, "r²SCAN": 436, "LAK": 484, "HSE06": 3220}, "run_times": ["r²SCAN ground state, with core levels and field gradients, in VASP, 2 runs (180 atoms): 587 to 686 s each on 16 vCPUs (Intel Xeon).", "single points with a core hole in r²SCAN, then LAK, then HSE06, in VASP, 4 runs (180 atoms): 3,684 to 5,938 s each on 16 vCPUs (AMD EPYC, Intel Xeon).", "LAK ground state, with core levels and field gradients, in VASP (180 atoms): 589 s on 16 vCPUs (Intel Xeon).", "HSE06 ground state, with core levels and field gradients, in VASP (180 atoms): 2,674 s on 16 vCPUs (Intel Xeon)."]}